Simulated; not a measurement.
{"formula": "Hf4InC2P", "space_group": "P-6m2", "property": "Bader charges", "method": {"name": "r²SCAN, with Bader's analysis of the density", "program": "our DFT code", "known_error": "In our tests on over 100 crystals, our DFT code's and VASP's mean charges of an element differed by 0.01 e in the median, and by about 0.3 e at most, in perchlorates, where our DFT code's match a calculation with all the electrons."}, "notes": ["Sites are numbered by element in the order of the structure's list, and are given only where an element's atoms differ by 0.05 e or more.", "A Bader charge is not an oxidation state: in a salt it's usually smaller, and in an alloy it also counts how the atoms share the space.", "Our own script averages the atoms' charges, and gives any maximum of the density on a bond between two like atoms of a non-metal or metalloid to those atoms.", "Electrons between the atoms, as in an electride, count as an atom's unless the density has a maximum there.", "The values leave out spin–orbit coupling."], "values": {"mean_charges_e": {"Hf": 1.77, "In": -0.96, "C": -2.25, "P": -1.61}, "charges_of_unlike_sites_e": {"Hf1": 1.88, "Hf2": 1.65}, "mean_basin_volumes_Å3": {"Hf": 13.2, "In": 28.3, "C": 14.6, "P": 20.9}}, "structure": {"cell": {"a": 3.367, "c": 13.368}, "sites": [["Hf", "2g", 0, 0, 0.368], ["Hf", "2h", "1/3", "2/3", 0.1829], ["In", "1a", 0, 0, 0], ["C", "2i", "2/3", "1/3", 0.2723], ["P", "1d", "1/3", "2/3", 0.5]], "relaxed_in": "r²SCAN", "starting_structure": "a calculated one from the Open Quantum Materials Database"}, "ground_state": {"method": "r²SCAN", "program": "our DFT code", "energy_above_hull_meV_per_atom": 47, "magnetic_order": "none"}, "run_times": {"this_property": ["Our DFT code, r²SCAN single point with Bader charges (8 atoms, 900 k-points): 40 s on 4 vCPUs (AMD EPYC)."]}}